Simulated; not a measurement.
{"formula": "LiZrO(PO4)", "space_group": "C2/c", "property": "relaxed structure and formation energy", "method": {"name": "r²SCAN", "program": "dft", "known_error": "On oxides and halides in our tests, it missed measured formation enthalpies by 0.07 eV per atom and volumes by 1% on average. Its competing phases and elements may have used any of our builds. Put on one zero, their energies agreed within 0.13 meV per atom in nine of ten, but about one magnetic run in fifty ended in another state."}, "notes": ["A learned potential took the relaxation's first steps, and DFT finished it. No distortion of lower symmetry was looked for, except any that an order of spins or orbitals brings, so the crystal may be unstable against one.", "The hull is built from a list of measured and predicted phases of these elements, in the same method. Most of those were relaxed by a learned potential and then loosely by DFT, which in a few left the potential's cell as it was.", "In our tests the cohesive energies of 22 transition metals missed by 0.4 eV per atom on average, and a compound carries its elements' errors in proportion.", "A label such as O1 counts that element's sites, in the structure's order.", "The formation energy is relative to bcc Li, ω-Zr (lower in r²SCAN than its usual form), black P (measured enthalpies usually start from red P or else from white P, which lies higher) and O₂ molecules.", "Our list of phases has no other structure of this formula, so none was compared.", "The gap in r²SCAN is typically 20 to 30% too narrow, by our tests."], "structure": {"cell": {"a": 7.604, "b": 8.024, "c": 7.54, "beta": 118.77}, "sites": [["Li", "4e", 0, 0.3195, 0.25], ["Zr", "4a", 0, 0, 0], ["P", "4e", 0, 0.6384, 0.25], ["O", "4e", 0, 0.0888, 0.25], ["O", "8f", 0.017, 0.2522, 0.5919], ["O", "8f", 0.1802, 0.4812, 0.8517]], "relaxed_in": "r²SCAN", "before_relaxation": {"source": "a calculated one from the Alexandria database", "space_group": "C2/c", "cell": {"a": 7.673, "b": 8.131, "c": 7.634, "beta": 118.66}, "sites": [["Li", "4e", 0, 0.3212, 0.25], ["Zr", "4a", 0, 0, 0], ["P", "4e", 0, 0.6404, 0.25], ["O", "4e", 0, 0.0887, 0.25], ["O", "8f", 0.0197, 0.2506, 0.5941], ["O", "8f", 0.1797, 0.4786, 0.853]]}}, "values": {"formation_energy_eV_per_atom": -2.965, "energy_above_hull_meV_per_atom": 41, "cohesive_energy_eV_per_atom": 6.07, "band_gap_eV": 4.96, "gap_is_direct": false, "least_direct_gap_eV": 4.98, "density_g_per_cm3": 3.45, "volume_Å3_per_atom": 12.6, "magnetic_order": "none", "dimensions_of_bonding": 3, "is_polar": false, "nearest_neighbours_Å": {"P–O": 1.53, "Li–O": 1.85, "Zr–O": 2.02}, "neighbours": {"Li": "5 O (1 at 1.85, 2 at 2.00 and 2 at 2.58 Å)", "Zr": "6 O (2 at 2.02, 2 at 2.12 and 2 at 2.14 Å) [ZrO₆ octahedron, angles 87 to 93°]", "P": "4 O (2 at 1.53 and 2 at 1.54 Å)", "O1": "1 Li at 1.85 Å and 2 Zr at 2.02 Å", "O2": "1 P at 1.53 Å, 1 Zr at 2.12 Å (P–O–Zr 142°) and 1 Li at 2.58 Å", "O3": "1 P at 1.54 Å, 1 Li at 2.00 Å and 1 Zr at 2.14 Å"}, "shortest_distances_of_other_pairs_Å": {"Li–P": 2.56, "Li–Zr": 3.18, "Zr–Zr": 3.77}, "lowest_mixture_of_other_formulas": [{"formula": "LiZr2(PO4)3", "space_group": "P2_1/c", "share_of_atoms": 0.562, "formation_energy_eV_per_atom": -2.946, "structure_is_from": "the Materials Project"}, {"formula": "Li3PO4", "space_group": "Pmn2_1", "share_of_atoms": 0.25, "formation_energy_eV_per_atom": -2.588, "structure_is_from": "the Materials Project"}, {"formula": "ZrO2", "space_group": "P2_1/c", "share_of_atoms": 0.188, "formation_energy_eV_per_atom": -3.742, "structure_is_from": "the Materials Project"}], "energy_above_that_mixture_meV_per_atom": 41}, "notes_on_the_results": {"notes": ["Through its 5 O, Li shares edges with 2 Zr and 1 P, and corners with 2 Zr and 2 P. Through its 6 O, Zr shares edges with 2 Li, and corners with 2 Li, 2 Zr (Zr–O–Zr 139°) and 4 P. Through its 4 O, P shares an edge with 1 Li, and corners with 2 Li and 4 Zr.", "No moments survive from a start with parallel spins.", "The band gap is indirect, from the zone-boundary point k = (0, 1, 0) to Γ. The least direct gap lies at Γ. Here k is in the reciprocal axes of the conventional cell."]}, "run_times": {"relaxation_and_ground_state": ["The learned potential PET-MAD, first guess at the structure, which DFT may not use (16 atoms): 14 s on 4 vCPUs (AMD EPYC).", "r²SCAN single point, 2 runs (16 atoms): 17 s (45 k-points, spin-polarised) and 33 s (180 k-points) on 4 vCPUs (Intel Xeon).", "r²SCAN relaxation (16 atoms, 45 k-points, 5 steps): 7 s on 16 vCPUs (Intel Xeon).", "r²SCAN single point with band energies (16 atoms, 45 k-points, bands at 78 k-points): 10 s on 16 vCPUs (Intel Xeon).", "r²SCAN single point with band energies (16 atoms, 45 k-points, bands at 21 k-points): 16 s on 4 vCPUs (Intel Xeon).", "Together these used 9.9 vCPU-minutes."]}}